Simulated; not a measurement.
{"formula": "Co2FeGe", "space_group": "Fm-3m", "property": "surface energy and work function", "of": {"face": "(1 1 1)", "terminations": ["Ge, with Co at 0.82 Å beneath it as cut", "Co, with Fe at 0.82 Å beneath it as cut"]}, "method": {"name": "r²SCAN on a slab", "program": "dft", "known_error": "In our r²SCAN tests on four faces of Fe and Ni, work functions were 0.25 to 1.0 eV too low, and Fe's mean surface energy matched measurement; other magnets' are untested."}, "notes": ["The slab was started in the crystal's magnetic order, and no other was tried at the face.", "The surface stress is rough: in our test on one face of a metal, it went from 0.8 to 1.9 N/m with the mesh and the thickness.", "The moments are sizes, for each element's outermost atoms, however deep those lie. Each is within a sphere whose radius is about 0.4 of its atom's shortest bond, so a change in that bond at the face changes the value by that alone.", "The cut breaks 28.4 Co–Ge (2.47 Å), 21.3 Co–Co (2.85 Å), 21.3 Fe–Ge (2.85 Å) and 14.2 Co–Fe (2.47 Å) bonds per nm², for the two new faces together.", "The slab's two sides differ, so its energy and stress are their means, and any pair of numbers is in the order of the terminations.", "The slab is bare and stoichiometric. A learned potential (PET-OMat) chose its cut and starting positions, from which r²SCAN relaxed it, with its middle held. A reconstruction may have been missed, and no other thickness was tried.", "The remaining notes are on the crystal's structure and ground state.", "r²SCAN can give a metal moments that are too large, or that the real one lacks, and can choose the wrong order."], "structure": {"cell": {"a": 5.703}, "sites": [["Co", "8c", 0.25, 0.25, 0.25], ["Fe", "4a", 0, 0, 0], ["Ge", "4b", 0.5, 0.5, 0.5]], "relaxed_in": "r²SCAN", "starting_structure": "a calculated one from the Materials Project", "slab": {"atoms": 16, "thickness_A": 13.2, "surface_cell": {"a": 4.03, "b": 4.03, "gamma": 120.0}}}, "values": {"mean_surface_energy_J_per_m2": 2.33, "work_function_eV": [5.01, 4.25], "mean_tensile_surface_stress_averaged_over_directions_N_per_m": 3.3, "outer_atoms_move_out_from_slab_middle_A": [{"Ge": -0.11}, {"Co": -0.1}], "moment_within_spheres_of_topmost_atoms_μB": [{"Co": 1.27, "Fe": 3.01}, {"Co": 1.92, "Fe": 3.02}], "their_moment_within_spheres_in_the_crystal_μB": [{"Co": 1.54, "Fe": 3.12}, {"Co": 1.54, "Fe": 3.12}]}, "ground_state": {"method": "r²SCAN", "program": "dft", "energy_above_hull_meV_per_atom": 0, "magnetic_order": "ferromagnetic"}, "notes_on_the_results": {"notes": ["Another cut of this face gives 2.36 J/m².", "Another cut of this face gives 2.51 J/m²."]}, "run_times": {"this_property": ["The learned potential PET-OMat, first guess at the structure, which DFT may not use (4 atoms): 8 s on 4 vCPUs (AMD EPYC).", "The learned potential PET-OMat, screening and relaxations of candidate slabs, 3 runs (at most 96 atoms): from 18 s (1 face) to 76 s (7 faces) on 16 vCPUs, summing to 2.1 min.", "r²SCAN relaxation in a fixed cell, 6 runs (spin-polarised, cell with vacuum): from 71 s (16 atoms, 81 k-points, 4 steps) to 16 min (32 atoms, 54 k-points, 5 steps) on 16 vCPUs, summing to 41 min.", "r²SCAN single point, 8 runs (spin-polarised): from 52 s (16 atoms, 196 k-points, cell with vacuum) to 12 min (32 atoms, 112 k-points, cell with vacuum) on 16 vCPUs, summing to 34 min.", "r²SCAN single point, 3 runs (4 atoms, spin-polarised): from 1.9 min (3,920 k-points) to 5.4 min (4,620 k-points) on 4 vCPUs (AMD EPYC), summing to 9.2 min.", "Together these used 21 vCPU-hours.", "These runs were for 6 cuts of its faces together."]}}